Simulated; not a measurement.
{"formula": "Sc6Co16Si7", "space_group": "Fm-3m", "property": "Bader charges", "method": {"name": "r²SCAN, with Bader's analysis of the density", "program": "our DFT code", "known_error": "In our tests on over 100 crystals, our DFT code's and VASP's mean charges of an element differed by 0.01 e in the median, and by about 0.3 e at most, in perchlorates, where our DFT code's match a calculation with all the electrons."}, "notes": ["Sites are numbered by element in the order of the structure's list, and are given only where an element's atoms differ by 0.05 e or more.", "A Bader charge is not an oxidation state: in a salt it's usually smaller, and in an alloy it also counts how the atoms share the space.", "Our own script averages the atoms' charges, and gives any maximum of the density on a bond between two like atoms of a non-metal or metalloid to those atoms.", "Electrons between the atoms, as in an electride, count as an atom's unless the density has a maximum there.", "The remaining notes are on the crystal's structure and ground state.", "r²SCAN can give a metal moments that are too large, or that the real one lacks, and can choose the wrong order."], "values": {"mean_charges_e": {"Sc": 1.53, "Co": -0.5, "Si": -0.17}, "charges_of_unlike_sites_e": {"Co1": -0.38, "Co2": -0.62, "Si1": 0.02, "Si2": -0.2}, "mean_basin_volumes_Å3": {"Sc": 10.9, "Co": 13.0, "Si": 13.3}}, "structure": {"cell": {"a": 11.363}, "sites": [["Sc", "24e", 0.2838, 0, 0], ["Co", "32f", 0.1205, 0.1205, 0.1205], ["Co", "32f", 0.3266, 0.3266, 0.3266], ["Si", "4a", 0, 0, 0], ["Si", "24d", 0, 0.25, 0.25]], "relaxed_in": "r²SCAN", "starting_structure": "a calculated one from the Materials Project"}, "ground_state": {"method": "r²SCAN", "program": "our DFT code", "energy_above_hull_meV_per_atom": 0, "magnetic_order": "antiferromagnetic"}, "run_times": {"this_property": ["Our DFT code, r²SCAN single point with Bader charges (29 atoms, 6×6×6 k-mesh, spin-polarised): 2.0 min on 16 vCPUs (AMD EPYC)."]}}